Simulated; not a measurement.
{"property": "core-level binding energies and their shifts (XPS)", "surface": "amorphous SiO₂ with 4.1 F per nm²", "species": "HfF4 (hafnium tetrafluoride), adsorbed whole. Its Hf is bonded to 2 O of the surface.", "structure_from": "r²SCAN+rVV10 in our DFT code relaxed it, after a search with a learned potential. It's the lowest structure found in which the adsorbate stays whole, and its reactions, which may lead lower, weren't searched for. In that functional it lies at -0.80 eV from the clean slab and the free adsorbate.", "series": ["Core levels after adsorption of compounds of Hf on amorphous SiO₂ with 4.1 F per nm², changing the ligands", "Core levels after adsorption of HfF4 on amorphous SiO₂, changing how the surface is ended"], "slab": "The slab was cut from a glass that the learned potential PET-MAD-S 1.6 quenched from the melt, and that r²SCAN+rVV10 relaxed to zero stress. Its lower part is held, and the cut bonds there are capped with H or OH. That potential chose which silanols to condense, and annealed the top, and r²SCAN+rVV10 then chose among several forms. F took the place of every silanol's OH, and one Si bears two. Here its cell has 54 O, 29 Si, 6 H, 10 F and Hf in all, on 1.45 nm², which makes 0.69 of the added species per nm². This is one patch of 1.5 nm² of one glass, whose sites differ from each other and from other patches'. It has strained small rings, and hollows about 5 Å deep. Its highest filled level lies at its back. The clean face is metastable, as a rearranged form of a slab of 95 atoms lies about 1.6 eV lower in r²SCAN+rVV10.", "definition": "A binding energy is the energy that takes one electron out of that atom's core shell, with the other electrons relaxed and the nuclei held, as in the main line of an X-ray photoelectron spectrum (XPS). It counts from the clean face's vacuum level, with the substrate's own lines held where they are on the clean face, as spectra are aligned in practice. A measured spectrum counts from the sample's Fermi level, and so lies several eV lower, so it's the distances between the lines here, the substrate's included, that compare with one. A shift is this line less the other, so that a positive one is a higher binding energy. Its initial-state part is the change in the depth of the shell's Kohn–Sham level without a hole, and its final-state part is the rest, which is negative where the hole is better screened. Satellites, multiplets and vibrations are left out.", "method": "Plane-wave PAW DFT in VASP 6.6.1, in r²SCAN, HSE06 and PBEsol, all on that one structure, with a cutoff of 450 eV, real-space projectors, Gaussian smearing of 0.05 eV, the Γ point, and the Coulomb kernel cut off across the vacuum. The PAW files are O, Si_GW, H, F and Hf_sv_GW. Each energy is the difference of two self-consistent total energies, with and without the hole (ΔSCF). The hole is spherical and has no spin, and the rest of the core is frozen. The runs have no spin. The electron leaves the slab. Our own classical correction turns the thin slab, with a hole in every cell, into a thick solid with one hole. It treats the hole as a charge in a layered dielectric (after Komsa and Pasquarello, Phys. Rev. Lett. 110, 095505, 2013), whose permittivity is the slab's own answer to a field in r²SCAN. With a hole the bands' fillings are held, with few or no empty bands, so VASP's warnings of too few bands and of their order are expected. The energy is minimised until a step gains under 3 meV, or for at most 16 steps (twice, if those still gain over 30), in PBEsol from the ground state's orbitals, and then in each other functional from the last one's. That aims at the state which grows out of the ground state, though where the hole pulls an empty level down, electrons can drift into it. Charges are Bader's, from critic2, and count the hole's own. They're only a rough guide to a shift, since a hole makes its atom's basin swell, and the border between two atoms of one element moves easily. So a species' gain of Bader electrons overstates what the hole draws from the slab, most of all where its atom is bonded to the surface. A bond here is a distance within about 0.4 Å of the sum of two covalent radii.", "scale": "The calculation gives only differences, so each functional is made to match one measured line of each element, which no shift depends on: Hf 4f7/2 at 14.2 eV from the Fermi level in hafnium (as given by the X-Ray Data Booklet), with HSE06 made to match r²SCAN on HfCl4 gas instead; F 1s at 694.31 eV in HF gas (as given by Beach, 1985); O 1s at 539.9 eV in H2O gas (as given by Ozaki et al., 2016); Si 2p3/2 at 107.1 eV in SiH4 gas (our estimate from the 107.3 eV that Ozaki et al., 2016 give for Si 2p, which we take for the doublet's centre). ", "known_errors": "Our lab check was on OH, water and small molecules on oxides, half of them on TiO₂. r²SCAN missed 14 measured shifts between two lines of one element in one sample by 0.30 eV on average, or 11% of their mean size (HSE06 by 0.31 eV and PBEsol by 0.29 eV), and by 1.1 at most, and had the right sign in 14 of the 14 of 0.2 eV or more. It missed 4 distances between lines of unlike elements by 0.34 eV on average, or 0.16% (HSE06 by 0.26 eV and PBEsol by 0.53 eV), and by 0.5 at most. That met our own marks. It had no case like this one, with such a species on this sort of substrate, so these values' errors may be larger. A transition metal's own line in a compound is less sure: r²SCAN missed 6 measured shifts of Ti, Cr, Fe and Co between gases by 0.45 eV on average, or 18% (HSE06 by 0.30 eV). The scale of Hf is set in a metallic crystal, and carries over to other materials less well. On such scales r²SCAN's binding energies of gases were off from measurements by -0.1 to +0.1 eV for Sn, -1.2 to -0.3 eV for Ti, -1.1 to -0.3 eV for Cr, +0.3 to +0.4 eV for Fe and +0.2 to +0.9 eV for Co (at most 0.3%), and no other element was tested. A distance between such a line and another element's has that error too, and shifts between like compounds should be surer. On the molecules by which we chose the PAW files, r²SCAN's shifts differed on average from those of all-electron PySCF, whose whole core relaxes, by 0.04 eV for Hf (2%; 3 molecules; 0.25 eV in the final-state part alone), 0.03 eV for F (3%; 8 molecules; 0.01 eV in the final-state part alone), 0.03 eV for O (2%; 8 molecules; 0.05 eV in the final-state part alone) and 0.18 eV for Si (7%; 6 molecules; 0.11 eV in the final-state part alone). In tests on a few insulators and semiconductors, a line moved by 0.03 eV on average and 0.16 at most with the holes twice as far apart, at the same coverage (21 holes, in PBEsol); by 0.03 eV on average and 0.10 at most with a thicker slab (9 holes, in PBEsol); by 0.01 eV on average and 0.08 at most with a finer k-mesh (15 holes, in PBEsol); by 0.03 eV on average and 0.13 at most with a cutoff of 600 eV and exact projectors (9 holes, in r²SCAN). Between our thin slabs of one compound, the distance of the substrate's own lines from each other varies by up to about 0.4 eV (0.7 in SrTiO₃). No shift of a surface species from a free molecule was checked against measurements, and such a one also has the error of the face's vacuum level. The lines are for this coverage, and include the field of the species in the other cells. In three PBEsol tests outside metals, a quarter of the coverage moved a line by 0.14 to 0.37 eV, or 14 to 27% of the species' change to the vacuum level. A line also depends on its structure: bonds 0.02 Å shorter moved one molecule's Hf 4f by 0.22 eV.", "substrate": {"about": "Its own lines are of a hole on one atom near the clean slab's middle, which is only 5 Å under its outermost atoms, moved by their initial-state shifts to the mean of that element's atoms there.", "binding_energy_eV": {"Si 2p3/2": {"r²SCAN": 109.51, "HSE06": 109.57, "PBEsol": 109.25}, "O 1s": {"r²SCAN": 538.8, "HSE06": 538.8, "PBEsol": 538.77}}, "standard_deviation_of_those_atoms'_levels_in_r²SCAN_eV": {"Si": 0.17, "O": 0.17}, "electronic_permittivity_in_the_slab's_middle_in_r²SCAN": 2.3, "change_of_the_vacuum_level_from_the_clean_face's_in_r²SCAN_eV": 0.32}, "lines": [{"line": "Hf 4f7/2", "atom": "Hf1", "which_is": "Hf in HfF4, bonded to 4 F, and to 2 O of the surface", "atoms_like_it_with_itself": 1, "bond_lengths_ang": {"F": [1.89, 1.89, 1.92, 1.93], "surface O": [2.53, 2.59]}, "height_over_the_clean_face's_outermost_heavy_atom_ang": -0.1, "binding_energy_eV": {"r²SCAN": 23.92, "HSE06": 23.98, "PBEsol": 23.47}, "shifts": [{"from": "free HfF4's Hf bonded to 4 F", "eV": {"r²SCAN": -1.29, "HSE06": -1.29, "PBEsol": -1.38}, "initial-state_part_in_r²SCAN_eV": -0.17, "final-state_part_in_r²SCAN_eV": -1.12}], "in_r²SCAN": {"bader_charge_without_and_with_the_hole_e": [2.71, 2.98], "species'_gain_of_bader_electrons_with_the_hole": 0.16, "correction_for_the_hole's_images_already_included_eV": 2.32}}, {"line": "F 1s", "atom": "F2", "which_is": "F in HfF4, bonded to Hf", "atoms_like_it_with_itself": 4, "bond_lengths_ang": {"Hf": [1.93]}, "height_over_the_clean_face's_outermost_heavy_atom_ang": -1.7, "binding_energy_eV": {"r²SCAN": 690.99, "HSE06": 690.94, "PBEsol": 690.91}, "shifts": [{"from": "free HfF4's F bonded to Hf", "eV": {"r²SCAN": -1.61, "HSE06": -1.66, "PBEsol": -1.71}, "initial-state_part_in_r²SCAN_eV": -0.41, "final-state_part_in_r²SCAN_eV": -1.2}], "in_r²SCAN": {"bader_charge_without_and_with_the_hole_e": [-0.72, 0.02], "species'_gain_of_bader_electrons_with_the_hole": 0.1, "range_of_the_like_atoms'_initial-state_shifts_from_this_one_eV": [-0.05, 0.03], "correction_for_the_hole's_images_already_included_eV": 2.21}}, {"line": "O 1s", "atom": "O3", "which_is": "surface O bonded to 2 Si, and to Hf of the species", "atoms_like_it_with_itself": 2, "bond_lengths_ang": {"Si": [1.66, 1.66], "species Hf": [2.59]}, "height_over_the_clean_face's_outermost_heavy_atom_ang": -2.0, "binding_energy_eV": {"r²SCAN": 539.2, "HSE06": 539.21, "PBEsol": 539.13}, "shifts": [{"from": "the substrate's own line", "eV": {"r²SCAN": 0.4, "HSE06": 0.41, "PBEsol": 0.35}, "initial-state_part_in_r²SCAN_eV": 0.57, "final-state_part_in_r²SCAN_eV": -0.17}], "in_r²SCAN": {"bader_charge_without_and_with_the_hole_e": [-1.61, -0.91], "range_of_the_like_atoms'_initial-state_shifts_from_this_one_eV": [0.0, 0.14], "correction_for_the_hole's_images_already_included_eV": 2.15}}], "agreement_of_the_functionals": {"shifts_whose_sign_they_agree_on": 3, "shifts_whose_sign_they_disagree_on": 0, "their_mean_span": "0.08 eV, or 7% of the shifts' mean size"}, "clean_face's_top_atoms'_binding_energies_in_r²SCAN_eV": ["F bonded to Si, 0.2 Å deep: 693.22", "O bonded to 2 Si, 2.7 Å deep: 538.83"], "structure": {"about": "In Å, with z along the outward normal. The atoms with lines are numbered, and the rest of the species and the slab's nearest atoms follow.", "cell_ang": [[12.048, 0.0, 0.0], [-0.184, 12.041, 0.0], [0.0, 0.0, 22.0]], "atoms": ["Hf1 0.00 0.00 0.00", "F2 -0.75 -0.72 -1.62", "O3 0.19 1.71 -1.94", "F -0.31 -1.24 1.39", "F 1.77 0.72 0.15", "F -1.06 1.45 0.59", "Si 1.15 1.05 -3.13", "Si -0.16 3.25 -1.44", "O 1.70 -1.77 -0.64", "F 0.71 3.51 -0.16", "O 2.09 2.25 -3.62", "O -0.50 -3.23 -0.84", "O 0.31 4.28 -2.57", "O 2.03 -0.20 -2.61", "O 0.36 0.48 -4.41", "Si 2.89 -1.11 -1.59", "O 4.09 -0.18 -1.08", "O -1.70 3.57 -1.14", "F -3.16 0.88 -1.15", "O -1.23 -1.66 -4.28", "O -2.16 0.71 -3.85", "Si 1.08 -3.24 -1.09", "Si -1.09 -0.13 -4.72", "Si -2.55 -2.55 -4.00", "Si -1.72 -4.08 -1.44", "O -2.18 -3.68 -2.92"]}, "run_times": ["the ground state of a slab in VASP, in PBEsol and then r²SCAN and then HSE06, with its answer to a field (100 atoms): 996 s on 16 vCPUs (AMD EPYC).", "a core hole of a slab in VASP, in PBEsol and then r²SCAN and then HSE06, 3 runs (100 atoms): 558 to 680 s each on 16 vCPUs (AMD EPYC, Intel Xeon)."]}